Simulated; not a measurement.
{"formula": "Cs2Zn4V4O15", "space_group": "C2/c", "property": "Bader charges", "method": {"name": "r²SCAN, with Bader's analysis of the density", "program": "our DFT code", "known_error": "In our tests on over 100 crystals, our DFT code's and VASP's mean charges of an element differed by 0.01 e in the median, and by about 0.3 e at most, in perchlorates, where our DFT code's match a calculation with all the electrons."}, "notes": ["Sites are numbered by element in the order of the structure's list, and are given only where an element's atoms differ by 0.05 e or more.", "A Bader charge is not an oxidation state: in a salt it's usually smaller, and in an alloy it also counts how the atoms share the space.", "Our own script averages the atoms' charges, and gives any maximum of the density on a bond between two like atoms of a non-metal or metalloid to those atoms.", "The remaining notes are on the crystal's structure and ground state.", "In a chromate or an alkali metal's vanadate, the gap in r²SCAN can be too wide, as four were by 15 to 23% in our tests."], "structure": {"cell": {"a": 15.866, "b": 5.333, "c": 21, "beta": 103.03}, "sites": [["Cs", "8f", 0.1284, 0.2401, 0.1778], ["Zn", "8f", 0.0786, 0.2115, 0.9563], ["Zn", "8f", 0.1607, 0.2785, 0.3918], ["V", "8f", 0.0962, 0.23, 0.8067], ["V", "8f", 0.1298, 0.2659, 0.5433], ["O", "4e", 0, 0.6718, 0.25], ["O", "8f", 0.0436, 0.15, 0.5691], ["O", "8f", 0.093, 0.0821, 0.3205], ["O", "8f", 0.1084, 0.3885, 0.8819], ["O", "8f", 0.119, 0.4214, 0.0306], ["O", "8f", 0.1356, 0.1162, 0.4693], ["O", "8f", 0.177, 0.2959, 0.774], ["O", "8f", 0.2185, 0.2057, 0.6035]], "relaxed_in": "r²SCAN", "starting_structure": "a measured one from the Crystallography Open Database"}, "values": {"mean_charges_e": {"Cs": 0.91, "Zn": 1.39, "V": 2.26, "O": -1.1}, "charges_of_unlike_sites_e": {"O1": -1.13, "O2": -1.09, "O3": -1.09, "O4": -1.17, "O5": -1.09, "O6": -1.18, "O7": -0.94, "O8": -1.08}, "mean_basin_volumes_Å3": {"Cs": 37.8, "Zn": 11.1, "V": 7.7, "O": 18.2}}, "ground_state": {"method": "r²SCAN", "program": "our DFT code", "energy_above_hull_meV_per_atom": 0, "magnetic_order": "none"}, "notes_on_the_results": {"notes": ["The basins leave out 2% of the cell, where the density is under 0.001 electrons per bohr³."]}, "run_times": {"this_property": ["Our DFT code, r²SCAN single point with Bader charges (50 atoms, 54 k-points): 51 s on 16 vCPUs (AMD EPYC)."]}}